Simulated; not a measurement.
{"formula": "BeSe", "space_group": "F-43m", "property": "cell", "units": {"volume": "Å³ per atom", "a": "Å"}, "notes": ["A calculated cell leaves out zero-point and thermal expansion, unless its method names them.", "The starting structure is a calculated one from the Materials Project, with 2 atoms in the primitive cell.", "A method without structure_from relaxed the crystal itself. Its time sums all of its runs on this crystal, with any search of magnetic orders. A method with structure_from starts from that ground state, whose runs its time leaves out, and so does one with relaxed_again_from, which then relaxes the crystal by its own method. Runs on elements and free atoms, which many crystals share, are mostly left out too. Machines differ, so like runs' times can differ severalfold. K-points are counted before symmetry."], "calculated": {"the local density approximation": [{"method": "LDA", "program": "our DFT code", "values": {"volume": 16.4, "a": 5.082}, "vCPU_hours": 0.0089, "longest_run": "Our DFT code, LDA relaxation (2 atoms, 7×7×7 k-mesh, 4 steps): 2 s on 4 vCPUs (AMD EPYC)"}], "GGAs": [{"method": "AM05", "program": "VASP 6.6.1", "values": {"volume": 17.03, "a": 5.145}}, {"method": "BLYP", "program": "our DFT code", "values": {"volume": 18.01, "a": 5.242}, "vCPU_hours": 0.016, "longest_run": "Our DFT code, BLYP relaxation (2 atoms, 7×7×7 k-mesh, 5 steps): 6 s on 4 vCPUs (Intel Xeon)"}, {"method": "PBE", "program": "VASP 6.6.1", "values": {"volume": 17.44, "a": 5.186}}, {"method": "PBE", "program": "our DFT code", "values": {"volume": 17.35, "a": 5.178}, "vCPU_hours": 0.0078, "longest_run": "Our DFT code, PBE relaxation (2 atoms, 7×7×7 k-mesh, 4 steps): 2 s on 4 vCPUs (AMD EPYC)"}, {"method": "PBEsol", "program": "our DFT code", "values": {"volume": 16.87, "a": 5.129}, "vCPU_hours": 0.0078, "longest_run": "Our DFT code, PBEsol single point (2 atoms, 10×10×10 k-mesh): 2 s on 4 vCPUs (Intel Xeon)"}, {"method": "PBEsol", "program": "VASP 6.6.1", "values": {"volume": 16.95, "a": 5.138}}, {"method": "revPBE", "program": "our DFT code", "values": {"volume": 17.71, "a": 5.214}, "vCPU_hours": 0.011, "longest_run": "Our DFT code, revPBE single point (2 atoms, 7×7×7 k-mesh, spin-polarised): 3 s on 4 vCPUs (Intel Xeon)"}, {"method": "RPBE", "program": "our DFT code", "values": {"volume": 17.81, "a": 5.223}, "vCPU_hours": 0.0089, "longest_run": "Our DFT code, RPBE single point with band energies (2 atoms, 6×6×6 k-mesh, bands at 68 k-points): 3 s on 4 vCPUs (Intel Xeon)"}], "GGAs with dispersion forces": [{"method": "BEEF-vdW", "program": "VASP 6.6.1", "values": {"volume": 17.55, "a": 5.197}}, {"method": "optB86b-vdW", "program": "VASP 6.6.1", "values": {"volume": 17.23, "a": 5.166}}, {"method": "optB88-vdW", "program": "VASP 6.6.1", "values": {"volume": 17.39, "a": 5.182}}, {"method": "PBE+D3", "program": "our DFT code", "values": {"volume": 16.67, "a": 5.109}, "vCPU_hours": 0.014, "longest_run": "Our DFT code, PBE+D3 single point (2 atoms, 7×7×7 k-mesh, spin-polarised): 4 s on 4 vCPUs (Intel Xeon)"}, {"method": "rev-vdW-DF2", "program": "VASP 6.6.1", "values": {"volume": 17.21, "a": 5.164}}, {"method": "revPBE+D3", "program": "our DFT code", "values": {"volume": 16.32, "a": 5.073}, "vCPU_hours": 0.01, "longest_run": "Our DFT code, revPBE+D3 relaxation (2 atoms, 7×7×7 k-mesh, 5 steps): 2 s on 4 vCPUs (AMD EPYC)"}, {"method": "rVV10", "program": "VASP 6.6.1", "values": {"volume": 17.65, "a": 5.207}}, {"method": "vdW-DF-cx", "program": "VASP 6.6.1", "values": {"volume": 17.22, "a": 5.165}}, {"method": "vdW-DF2", "program": "VASP 6.6.1", "values": {"volume": 18.26, "a": 5.267}}, {"method": "vdW-DF3-opt2", "program": "VASP 6.6.1", "values": {"volume": 17.13, "a": 5.156}}], "meta-GGAs": [{"method": "LAK", "program": "VASP 6.6.1", "values": {"volume": 17.57, "a": 5.199}}, {"method": "MS2", "program": "VASP 6.6.1", "values": {"volume": 16.98, "a": 5.141}}, {"method": "OFR2", "program": "VASP 6.6.1", "values": {"volume": 17.11, "a": 5.154}}, {"method": "revTPSS", "program": "VASP 6.6.1", "values": {"volume": 17.25, "a": 5.167}}, {"method": "r²SCAN", "program": "our DFT code", "values": {"volume": 17.2, "a": 5.163}, "vCPU_hours": 0.019, "longest_run": "Our DFT code, r²SCAN single point (2 atoms, 7×7×7 k-mesh, spin-polarised): 5 s on 4 vCPUs (AMD EPYC)"}, {"method": "r²SCAN", "program": "VASP 6.6.1", "values": {"volume": 17.27, "a": 5.17}}, {"method": "r²SCAN", "program": "ABINIT 10.8.3", "values": {"volume": 17.24, "a": 5.167}}, {"method": "r²SCAN+D3", "program": "our DFT code", "values": {"volume": 16.9, "a": 5.133}, "vCPU_hours": 0.016, "longest_run": "Our DFT code, r²SCAN+D3 single point with band energies (2 atoms, 7×7×7 k-mesh, bands at 11 k-points): 4 s on 4 vCPUs (Intel Xeon)"}, {"method": "r²SCAN+D4", "program": "our DFT code", "values": {"volume": 17.02, "a": 5.144}, "vCPU_hours": 0.023, "longest_run": "Our DFT code, r²SCAN+D4 single point (2 atoms, 7×7×7 k-mesh, spin-polarised): 7 s on 4 vCPUs (Intel Xeon)"}, {"method": "r²SCAN+rVV10", "program": "our DFT code", "values": {"volume": 17.05, "a": 5.148}, "vCPU_hours": 0.022, "longest_run": "Our DFT code, r²SCAN+rVV10 single point with band energies (2 atoms, 7×7×7 k-mesh, bands at 68 k-points): 6 s on 4 vCPUs (Intel Xeon)"}, {"method": "r²SCAN-L", "program": "VASP 6.6.1", "values": {"volume": 17.23, "a": 5.166}}, {"method": "SCAN", "program": "VASP 6.6.1", "values": {"volume": 17.14, "a": 5.156}}], "hybrid functionals": [{"method": "B3LYP", "program": "our DFT code", "values": {"volume": 17.61, "a": 5.203}, "vCPU_hours": 0.11, "longest_run": "Our DFT code, B3LYP relaxation (2 atoms, 5×5×5 k-mesh, 4 steps): 18 s on 16 vCPUs (AMD EPYC)"}, {"method": "HSE06", "program": "our DFT code", "values": {"volume": 17.09, "a": 5.151}, "vCPU_hours": 0.086, "longest_run": "Our DFT code, HSE06 relaxation (2 atoms, 5×5×5 k-mesh, 3 steps): 11 s on 16 vCPUs (AMD EPYC)"}, {"method": "HSE06", "program": "VASP 6.6.1", "values": {"volume": 17.11, "a": 5.154}}, {"method": "HSE06+D3", "program": "our DFT code", "values": {"volume": 16.38, "a": 5.079}, "vCPU_hours": 0.12, "longest_run": "Our DFT code, HSE06+D3 relaxation (2 atoms, 5×5×5 k-mesh, 4 steps): 13 s on 16 vCPUs (Intel Xeon)"}, {"method": "HSEsol", "program": "our DFT code", "values": {"volume": 16.77, "a": 5.119}, "vCPU_hours": 0.11, "longest_run": "Our DFT code, HSEsol relaxation (2 atoms, 5×5×5 k-mesh, 4 steps): 15 s on 16 vCPUs (AMD EPYC)"}, {"method": "PBE0", "program": "our DFT code", "values": {"volume": 17.09, "a": 5.151}, "vCPU_hours": 0.12, "longest_run": "Our DFT code, PBE0 single point with band energies (2 atoms, 5×5×5 k-mesh, bands at 2 k-points): 12 s on 16 vCPUs (Intel Xeon)"}, {"method": "r²SCAN0", "program": "our DFT code", "values": {"volume": 17.04, "a": 5.146}, "vCPU_hours": 0.17, "longest_run": "Our DFT code, r²SCAN0 relaxation (2 atoms, 5×5×5 k-mesh, 4 steps): 32 s on 16 vCPUs (Intel Xeon)"}, {"method": "r²SCANh", "program": "our DFT code", "values": {"volume": 17.15, "a": 5.158}, "vCPU_hours": 0.078, "longest_run": "Our DFT code, r²SCANh relaxation (2 atoms, 5×5×5 k-mesh, 3 steps): 10 s on 16 vCPUs (AMD EPYC)"}]}}